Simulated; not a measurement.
{"formula": "RbFeF4", "space_group": "P4/mmm", "property": "relaxed structure and formation energy", "method": {"name": "r²SCAN+U (U = 2.5 eV on Fe)", "program": "dft", "known_error": "On oxides and halides with a U in our tests, it missed measured formation enthalpies by 0.03 eV per atom and volumes by 1% on average. Its competing phases and elements may have used any of our builds. Put on one zero, their energies agreed within 0.13 meV per atom in nine of ten, but about one magnetic run in fifty ended in another state."}, "notes": ["A learned potential took the relaxation's first steps, and DFT finished it. No distortion of lower symmetry was looked for, except any that an order of spins or orbitals brings, so the crystal may be unstable against one.", "The hull is built from a list of measured and predicted phases of these elements, in the same method. Most of those were relaxed by a learned potential and then loosely by DFT, which in a few left the potential's cell as it was.", "The energies of the metals with a U, and of O₂, F₂ and Cl₂, each have a shift that is fitted to measured formation enthalpies.", "In our tests on fluorides of Cr and Co, the method favoured the metal's higher valence by about 0.2 eV per metal atom, which bears on the energy above the hull.", "A label such as F1 counts that element's sites, in the structure's order.", "The formation energy is relative to bcc Rb, Fe's fitted energy and F₂'s fitted energy.", "A real form can lie above another if it is made at high pressure or temperature. DFT can also misrank two forms, as r²SCAN puts rutile above anatase, and hcp Co above bcc.", "Its gap is called direct or indirect in the zone of the magnetic cell, which is twice as large as the crystal's primitive cell and folds its bands.", "In our tests on five chlorides and bromides, the gap in r²SCAN with a U was up to 1.5 eV too narrow. We have tested no fluoride, whose gap may be several eV too narrow.", "r²SCAN+U can choose the wrong magnetic order, or give one to a crystal that really has none."], "values": {"formation_energy_eV_per_atom": -2.818, "energy_above_hull_meV_per_atom": 18, "band_gap_eV": 3.6, "gap_is_direct": false, "least_direct_gap_eV": 3.61, "density_g_per_cm3": 3.71, "volume_Å3_per_atom": 16.19, "magnetic_order": "antiferromagnetic", "kind_of_order_is_decided_in_this_method": true, "net_moment_μB_per_formula_unit": 0.0, "dimensions_of_bonding": 3, "is_polar": false, "nearest_neighbours_Å": {"Fe–F": 1.89, "Rb–F": 3.05}, "neighbours": {"Rb": "8 F at 3.05 Å [distorted RbF₈ cube]", "Fe": "6 F (2 at 1.89 and 4 at 1.94 Å) [FeF₆ octahedron]", "F1": "2 Fe at 1.94 Å (180° apart)", "F2": "1 Fe at 1.89 Å and 4 Rb at 3.05 Å"}, "shortest_distances_of_other_pairs_Å": {"Rb–Rb": 3.89, "Fe–Fe": 3.89}, "lowest_mixture_of_other_formulas": [{"formula": "Rb2FeF5", "space_group": "Pnma", "share_of_atoms": 0.667, "formation_energy_eV_per_atom": -2.917, "structure_is_from": "the Materials Project"}, {"formula": "FeF3", "space_group": "R-3c", "share_of_atoms": 0.333, "formation_energy_eV_per_atom": -2.638, "structure_is_from": "the Materials Project"}], "energy_above_that_mixture_meV_per_atom": 6}, "measured": ["Measured on RbFeF4 (Pbcm): volume 15.10 Å³/atom (diffraction).", "Measured on RbFeF4 (Pbcm): volume 15.30 Å³/atom (diffraction)."], "structure": {"cell": {"a": 3.888, "c": 6.427}, "sites": [["Rb", "1a", 0, 0, 0], ["Fe", "1d", 0.5, 0.5, 0.5], ["F", "2e", 0, 0.5, 0.5], ["F", "2h", 0.5, 0.5, 0.2058]], "relaxed_in": "r²SCAN+U (U = 2.5 eV on Fe)", "before_relaxation": {"source": "a calculated one from the Materials Project", "space_group": "P4/mmm", "cell": {"a": 3.894, "c": 6.378}, "sites": [["Rb", "1a", 0, 0, 0], ["Fe", "1d", 0.5, 0.5, 0.5], ["F", "2e", 0, 0.5, 0.5], ["F", "2h", 0.5, 0.5, 0.2041]]}}, "notes_on_the_results": {"notes": ["Through its 6 F, Fe shares corners with 4 Fe (Fe–F–Fe 180°). That count leaves out Rb.", "The crystal lies 18 meV per atom above another structure of this formula, a measured one (COD 1000439) in space group Pbcm. That structure has a formation energy of −2.836 eV per atom and 15.3 Å³ per atom, and is listed with 24 atoms in its primitive cell. On its own mesh of k-points, that structure's gap is 3.5 eV in r²SCAN+U (a full calculation may find another magnetic order, and a gap that differs by about 1 eV).", "The relaxed crystal is itself among the listed phases, one from the Materials Project, and the Materials Project or the COD lists a sample in its space group.", "Occupations of the d shells' natural orbitals, out of 1 for each spin, with U = 2.5 eV on Fe: Fe, majority 0.99 × 5 and minority 0.23, 0.18, 0.09 × 2, 0.07."]}, "run_times": {"relaxation_and_ground_state": ["r²SCAN+U single point, 4 runs (spin-polarised): from 3 s (6 atoms, 96 k-points) to 24 s (12 atoms, 200 k-points) on 4 vCPUs, summing to 39 s.", "r²SCAN+U relaxation, 2 runs (spin-polarised): 7 s (6 atoms, 96 k-points, 5 steps) and 10 s (12 atoms, 75 k-points, 6 steps) on 4 vCPUs (Intel Xeon 6975P-C).", "r²SCAN+U single point (6 atoms, 96 k-points, light settings): 5 s on 4 vCPUs (AMD EPYC).", "r²SCAN+U single point, 9 runs (spin-polarised, light settings): from 6 s (6 atoms, 108 k-points) to 10 s (12 atoms, 48 k-points) on 4 vCPUs (AMD EPYC), summing to 70 s.", "r²SCAN+U single point with band energies, 2 runs (12 atoms, 200 k-points, spin-polarised): 16 s (bands at 35 k-points) and 27 s (bands at 8 k-points) on 4 vCPUs (AMD EPYC).", "Together these used 12 vCPU-minutes."]}}